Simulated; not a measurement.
{"formula": "LaBiCu2O2S2", "space_group": "P4mm", "property": "relaxed structure and formation energy", "method": {"name": "r²SCAN", "program": "dft", "known_error": "On compounds other than oxides and halides in our tests, it missed measured formation enthalpies by 0.06 eV per atom and volumes by 1.6% on average. Its competing phases and elements may have used any of our builds. Put on one zero, their energies agreed within 0.13 meV per atom in nine of ten, but about one magnetic run in fifty ended in another state."}, "notes": ["A learned potential took the relaxation's first steps, and DFT finished it. No distortion of lower symmetry was looked for, except any that an order of spins or orbitals brings, so the crystal may be unstable against one.", "The values with spin–orbit coupling rest on a further run, with no atom moved. All the others leave it out. In our tests on four compounds of Pb, formation energies lay 0.12 eV per atom below measured enthalpies on average without the coupling, and 0.03 below with it.", "The hull is built from a list of measured and predicted phases of these elements, in the same method. Most of those were relaxed by a learned potential and then loosely by DFT, which in a few left the potential's cell as it was.", "In our tests the cohesive energies of 22 transition metals missed by 0.4 eV per atom on average, and a compound carries its elements' errors in proportion.", "Without spin–orbit coupling, which lowers free atoms of Tl, Pb, Bi and Po, the cohesive energy is too high.", "A label such as S1 counts that element's sites, in the structure's order.", "Our list of phases has no other structure of this formula, so none was compared.", "r²SCAN binds monovalent Cu in oxides too weakly against divalent Cu and the metal, by about 0.1 eV for each Cu atom in our test against measurement. So it makes Cu₂O unstable against CuO and Cu, though the real one is stable.", "Its two gaps alone don't show whether spin–orbit coupling has inverted the bands.", "r²SCAN puts Cu's and Ag's filled d levels too high, so such a compound's gap is typically 0.6 to 1.1 eV too narrow, and can close.", "With spin–orbit coupling a gap in r²SCAN is usually too narrow, unless the bands are inverted, so it needn't be nearer the real one than the gap without."], "structure": {"cell": {"a": 3.924, "c": 8.579}, "sites": [["La", "1a", 0, 0, 0], ["Bi", "1b", 0.5, 0.5, 0.2965], ["Cu", "2c", 0.5, 0, 0.6567], ["O", "2c", 0.5, 0, 0.1614], ["S", "1a", 0, 0, 0.5071], ["S", "1b", 0.5, 0.5, 0.8286]], "relaxed_in": "r²SCAN", "before_relaxation": {"source": "a calculated one from the Open Quantum Materials Database", "space_group": "P4mm", "cell": {"a": 3.934, "c": 8.519}, "sites": [["La", "1a", 0, 0, 0], ["Bi", "1b", 0.5, 0.5, 0.2994], ["Cu", "2c", 0.5, 0, 0.6542], ["O", "2c", 0.5, 0, 0.1592], ["S", "1a", 0, 0, 0.5013], ["S", "1b", 0.5, 0.5, 0.8267]]}}, "values": {"formation_energy_eV_per_atom": -1.513, "energy_above_hull_meV_per_atom": 2, "cohesive_energy_eV_per_atom": 4.71, "band_gap_eV": 0.78, "gap_is_direct": false, "least_direct_gap_eV": 0.8, "density_g_per_cm3": 7.18, "volume_Å3_per_atom": 16.51, "magnetic_order": "none", "formation_energy_with_spin_orbit_eV_per_atom": -1.457, "band_gap_with_spin_orbit_eV": 0.56, "least_direct_gap_with_spin_orbit_eV": 0.58, "dimensions_of_bonding": 3, "is_polar": true, "nearest_neighbours_Å": {"Bi–O": 2.28, "Cu–S": 2.34, "La–O": 2.4}, "neighbours": {"La": "4 O at 2.40 Å and 4 S at 3.14 Å", "Bi": "4 O at 2.28 Å and 4 S at 3.31 Å", "Cu": "4 S (2 at 2.34 and 2 at 2.45 Å) and 4 Cu at 2.77 Å [CuS₄ tetrahedron, angles 106 to 114°]", "O": "2 Bi at 2.28 Å and 2 La at 2.40 Å", "S1": "4 Cu at 2.34 Å and 4 Bi at 3.31 Å", "S2": "4 Cu at 2.45 Å and 4 La at 3.14 Å"}, "shortest_distances_of_other_pairs_Å": {"La–Cu": 3.54, "Bi–Cu": 3.66, "La–Bi": 3.76, "La–La": 3.92, "Bi–Bi": 3.92}, "lowest_mixture_of_other_formulas": [{"formula": "BiCuOS", "space_group": "P4/nmm", "share_of_atoms": 0.5, "formation_energy_eV_per_atom": -0.763, "structure_is_from": "OQMD"}, {"formula": "LaCuOS", "space_group": "P4/nmm", "share_of_atoms": 0.5, "formation_energy_eV_per_atom": -2.268, "structure_is_from": "the Materials Project"}], "energy_above_that_mixture_meV_per_atom": 2}, "notes_on_the_results": {"notes": ["Through its 4 O and 4 S, La shares faces with 4 La, edges with 4 Bi and 4 Cu, and corners with 4 La and 8 Cu. Through its 4 O and 4 S, Bi shares faces with 4 Bi, edges with 4 La and 4 Cu, and corners with 4 Bi and 8 Cu. Through its 4 S, Cu shares edges with 2 La, 2 Bi and 4 Cu, and corners with 4 La, 4 Bi and 4 Cu (Cu–S–Cu 106 to 114°).", "The strongest bonds, judged by their lengths, form layers, but the longer bonds between those, of which the shortest is Bi–S at 3.31 Å, add up to enough for the network to count as three-dimensional. They wouldn't if all were about 0.1 Å longer, so calling it three-dimensional says little about how firmly the layers hold.", "The formation energy is relative to double hcp La, rhombohedral Bi, fcc Cu, O₂ molecules and orthorhombic S₈.", "No moments survive from a start with parallel spins.", "The band gap is indirect, from Γ to Z. The least direct gap lies at Z."]}, "run_times": {"relaxation_and_ground_state": ["The learned potential PET-MAD, first guess at the structure, which DFT may not use (8 atoms): 15 s on 4 vCPUs (AMD EPYC).", "r²SCAN single point, 3 runs (8 atoms): from 7 s (100 k-points) to 19 s (512 k-points) on 4 vCPUs (AMD EPYC), summing to 38 s.", "r²SCAN relaxation, 2 runs (8 atoms): 22 s (294 k-points, 3 steps) and 24 s (128 k-points, 7 steps) on 4 vCPUs (AMD EPYC).", "r²SCAN single point with band energies, 2 runs (8 atoms, 192 k-points): 13 s (bands at 6 k-points) and 24 s (bands at 94 k-points) on 4 vCPUs (AMD EPYC).", "r²SCAN+SOC single point with band energies (8 atoms, 100 k-points, bands at 12 k-points): 29 s on 4 vCPUs (AMD EPYC).", "r²SCAN+SOC single point with band energies (8 atoms, 100 k-points, with a search for the band edges over many further k-points): 11 s on 16 vCPUs (AMD EPYC).", "Together these used 14 vCPU-minutes."]}}